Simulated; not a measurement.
{"formula": "GaV2O5", "space_group": "C2/c", "property": "effective masses", "method": {"name": "r²SCAN+U without spin–orbit coupling or phonons, as the bare bands' conductivity masses, averaged over each edge's carriers at 300 K", "program": "The DFT code and BoltzTraP2 26.3.1", "known_error": "We have no test on magnets, whose masses depend strongly on the functional and the U."}, "notes": ["A carrier's mass is the harmonic mean over directions.", "The distance to the next band is the least at one k-point, among the states within 0.1 eV of the edge.", "The moments are held in their order, which a real crystal may have lost at 300 K. Another order, even of nearly the same energy, can halve or double a heavy mass.", "These masses can depend strongly on the U, and with the same U two codes differed by a quarter in one of our tests. Real carriers in such a crystal may hop as small polarons, which are left out.", "Coordinates of k are in the reciprocal axes of the conventional cell.", "The remaining notes are on the crystal's structure and ground state.", "In our tests on oxides, the gap in r²SCAN with a U missed measured ones by 0.5 eV on average, and was about as often too wide as too narrow.", "r²SCAN+U can choose the wrong magnetic order, or give one to a crystal that really has none."], "caution": "Some of these results are doubtful; see the notes after them.", "values": {"electron_mass_mₑ": 2.4, "electron_masses_by_direction_mₑ": {"along b": 1.8, "along a": 1.9, "normal to the ab plane": 6.5}, "electron_density_of_states_mass_mₑ": 2.3, "effective_density_of_conduction_states_at_300_K_per_cm3": 8.6e+19, "conduction_bottom_at": "zone-boundary point k = (0.5, 0.5, 0)", "distance_to_the_next_conduction_band_of_its_spin_eV": 0.23, "hole_mass_mₑ": 3.0, "hole_masses_by_direction_mₑ": {"along b": 1.7, "at 4° from a": 2.8, "at 4° from the normal to the ab plane": 14}, "hole_density_of_states_mass_mₑ": 5.3, "effective_density_of_valence_states_at_300_K_per_cm3": 3.1e+20, "valence_top_at": "zone-boundary point k = (0, 1, 0)", "distance_to_the_next_valence_band_of_its_spin_eV": 0.29}, "structure": {"cell": {"a": 7.597, "b": 7.853, "c": 7.428, "beta": 121.1}, "sites": [["Ga", "4e", 0, 0.3705, 0.25], ["V", "4a", 0, 0, 0], ["V", "4c", 0.25, 0.25, 0], ["O", "4e", 0, 0.8911, 0.25], ["O", "8f", 0.0363, 0.2452, 0.0691], ["O", "8f", 0.2189, 0.488, 0.8883]], "relaxed_in": "r²SCAN+U (U = 1 eV on V)", "starting_structure": "a calculated one from the Alexandria database"}, "ground_state": {"method": "r²SCAN+U", "program": "dft", "energy_above_hull_meV_per_atom": 112, "magnetic_order": "antiferromagnetic"}, "notes_on_the_results": {"notes": ["The gap of these bands, 0.76 eV, is well under HSE06's, 1.99, but HSE06 can overstate the gaps of such compounds, so either may be the nearer.", "The remaining notes are on the crystal's structure and ground state.", "Another structure of this formula, one from the Materials Project in space group P-1, lies 111 meV per atom below the crystal."]}, "run_times": {"this_property": ["r²SCAN+U single point with band energies, 5 runs (16 atoms, 200 k-points, spin-polarised): from 31 s (bands at 263 k-points) to 50 s (bands at 320 k-points) on 16 vCPUs (AMD EPYC), summing to 3.3 min.", "BoltzTraP2, band interpolation and Boltzmann transport (16 atoms, 8 bands, 672 irreducible k-points): 13 s on 4 vCPUs (AMD EPYC).", "Together these used 53 vCPU-minutes."]}}